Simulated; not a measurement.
{"formula": "SnSe2", "space_group": "P-3m1", "property": "refractive index and optical absorption", "method": {"name": "r²SCAN+rVV10 by independent particles, moved to HSE06's gap, without excitons, local fields, phonons or spin–orbit coupling", "program": "dft", "known_error": "In our tests on 54 crystals with direct gaps over 1.2 eV, it missed the refractive index measured below the gap by 3% on average, while Abbe numbers were about a quarter too high, and absorption near the edge was often only half the measured."}, "notes": ["Local fields would lower the index and the absorption most for light polarised perpendicular to its layers. In our tests on four layered semiconductors, that index less the one within the layers was 0.2 to 0.6 too high, so a large birefringence may be half the real one, and a small one many times too small or of the wrong sign.", "The onsets share the error of HSE06's gap. In our tests on 150 semiconductors to which it gave 1 to 4 eV, HSE06 missed the measured gap by 0.3 eV on average, and was up to about 1 eV too narrow in ionic ones.", "Coordinates of k are in the reciprocal axes of the conventional cell."], "caution": "Some of these results are doubtful; see the notes after them.", "structure": {"cell": {"a": 3.825, "c": 6.233}, "sites": [["Sn", "1a", 0, 0, 0], ["Se", "2d", "1/3", "2/3", 0.2529]], "relaxed_in": "r²SCAN+rVV10", "starting_structure": "a measured one from the Crystallography Open Database"}, "values": {"refractive_index_at_long_wavelengths": 3.06, "electronic_permittivity": 9.38, "refractive_index_at_589_nm": 3.79, "refractive_index_at_589_nm_by_polarisation": {"across c": 3.63, "along c": 4.1}, "birefringence_at_long_wavelengths": 0.073, "birefringence_at_589_nm": 0.469, "abbe_number": null, "onset_of_direct_absorption_at_1_per_μm_eV": 1.86, "onset_above_band_gap_eV": 0.56, "onset_of_direct_absorption_at_10_per_μm_eV": 2.14, "direct_absorption_at_589_nm_per_μm": 8.5, "efficiency_of_an_ideal_solar_cell_0.5_μm_thick_by_direct_absorption_percent": 16.2}, "measured": ["Measured: electronic permittivity 10.7 (in the basal plane, infrared reflectivity).", "Measured: electronic permittivity 9.4 (along c, infrared reflectivity).", "Measured: refractive index 3.26 (at 589 nm, middle principal value).", "Measured: refractive index 3.26 (in the basal plane).", "Measured: refractive index 2.88 (along c).", "Measured: size of the birefringence 0.38 (CdI2 type, single crystal, at 1000 nm)."], "ground_state": {"method": "r²SCAN+rVV10", "program": "dft", "energy_above_hull_meV_per_atom": 0, "magnetic_order": "none"}, "notes_on_the_results": {"notes": ["Every transition is moved up by 0.40 eV, which makes the least direct gap 1.85 eV, as in HSE06. The band gap in HSE06 is 1.30 eV, and without phonons nothing is absorbed between the two.", "The transition across r²SCAN+rVV10's least direct gap, at a point near k = (0, 0.44, 0.3), is weak: its Kane energy 2|p|²/m is 0.21 eV, as a mean over polarisations (0.31 across c and 0.00 along c). The first transition at that point whose mean Kane energy is 1 eV or more lies 0.41 eV higher.", "The polarisations' onsets lie close together: their spread, from where one reaches 1 per μm to where all do, is 0.04 eV.", "Up to 9 eV, the mean ε₂, smoothed, has peaks of 7.4 at 3.0 eV, 11 at 4.4 eV and 17 at 5.7 eV.", "Light of 589 nm lies above the direct gap, so the index there is the real part of a complex one, which we haven't tested and which can change fast with the wavelength. The mean index doesn't rise from 656 nm to 486, where it is 3.68 and 3.62, so it has no Abbe number.", "Sunlight (AM1.5G) offers 35.8 mA/cm² above the band gap of 1.30 eV, of which a film 500 nm thick on a mirror, with no reflection at its front, absorbs 17.9. With only the radiative loss of a perfect absorber with that gap, a film's efficiency would be 16.2%. That counts only direct absorption. With so indirect a gap a real film also absorbs with a phonon's help, as silicon does, and could be far more efficient.", "Spin–orbit coupling, which is left out, narrows the band gap by 0.09 eV, but hardly changes the least direct one.", "The remaining notes are on the crystal's structure and ground state.", "At its size, the gap in r²SCAN+rVV10 is typically 20 to 40% too narrow, by our tests, and can be under half the real one."]}, "run_times": {"this_property": ["HSE06 single point with band energies (3 atoms, 240 k-points, bands at 5 k-points): 44 s on 16 vCPUs (Intel Xeon).", "r²SCAN+rVV10 single point with independent-particle optics, 2 runs (3 atoms, 450 k-points): 7 s (1 k-point for the optics, 6 empty bands) and 91 s (16 empty bands) on 4 vCPUs (AMD EPYC).", "Together these used 18 vCPU-minutes."]}}